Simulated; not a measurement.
{"formula": "La2Ru", "space_group": "Pnma", "property": "Mössbauer parameters", "of": {"nucleus": "99Ru"}, "method": {"name": "r²SCAN", "program": "dft", "known_error": "In our tests its isomer shifts missed 11 measured ones by 0.06 mm/s on average, of a range of 1.9."}, "notes": ["The parameters are for atoms at rest. Velocities are for the γ ray of 89.4 keV. The coupling is eQVzz, for the excited level's tabulated quadrupole moment Q of +231 mb (Stone, IAEA, INDC(NDS)-0833, 2021).", "The isomer shift is against Ru metal, from the density at the nucleus by a straight line that is fitted to the measured shifts of 11 sites. Four of those are complex ions, which we calculated in salts of our own choice. We haven't compared this nucleus's calculated couplings with measured ones."], "values": {"sites": {"Ru": {"isomer_shift_mm_per_s": 0.09, "quadrupole_coupling_mm_per_s": -1.46, "Vzz_1e21_V_per_m2": -18.8, "asymmetry": 0.58, "Vzz_axis": "along b"}}}, "structure": {"cell": {"a": 7.353, "b": 5.387, "c": 8.454}, "sites": [["La", "4c", 0.033, 0.25, 0.1563], ["La", "4c", 0.1243, 0.25, 0.6068], ["Ru", "4c", 0.2455, 0.25, 0.9333]], "relaxed_in": "r²SCAN", "starting_structure": "a calculated one from the Open Quantum Materials Database"}, "ground_state": {"method": "r²SCAN", "program": "dft", "energy_above_hull_meV_per_atom": 0, "magnetic_order": "none"}, "notes_on_the_results": {"notes": ["By Löwdin's projections, Ru's d orbitals hold 7.49 electrons, and dxy + dx²−y² − (dxz + dyz)/2 − dz² is −0.09, with z along the axis of Vzz. These counts move charge from anions to cations, so they compare only between sites with like neighbours, and to about 0.03 electron. A positive imbalance makes Vzz more positive, but uneven p orbitals, which aren't counted, often outweigh it."]}, "run_times": {"this_property": ["r²SCAN single point with electric field gradients, 2 runs (12 atoms): 13 s (280 k-points) and 21 s (588 k-points) on 16 vCPUs (AMD EPYC).", "r²SCAN single point (12 atoms, 280 k-points): 18 s on 16 vCPUs (AMD EPYC).", "Together these used 14 vCPU-minutes."]}}